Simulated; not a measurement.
{"formula": "K4PbPu3O12", "space_group": "R-3", "property": "Bader charges", "method": {"name": "r²SCAN+U (U = 1 eV on Pu), with Bader's analysis of the density", "program": "our DFT code", "known_error": "In our tests on over 100 crystals, our DFT code's and VASP's mean charges of an element differed by 0.01 e in the median, and by about 0.3 e at most, in perchlorates, where our DFT code's match a calculation with all the electrons."}, "notes": ["Sites are numbered by element in the order of the structure's list, and are given only where an element's atoms differ by 0.05 e or more.", "A Bader charge is not an oxidation state: in a salt it's usually smaller, and in an alloy it also counts how the atoms share the space.", "Our own script averages the atoms' charges, and gives any maximum of the density on a bond between two like atoms of a non-metal or metalloid to those atoms.", "The values leave out spin–orbit coupling.", "The remaining notes are on the crystal's structure and ground state.", "An order of f orbitals can distort a crystal far more here than it really does.", "With spin–orbit coupling a gap in r²SCAN+U is usually too narrow, so it needn't be nearer the real one than the gap without.", "r²SCAN+U can choose the wrong magnetic order, or give one to a crystal that really has none."], "caution": "The crystal's structure or ground state is in some doubt; see the notes after the results.", "structure": {"cell": {"a": 12.202, "c": 7.455}, "sites": [["K", "3a", 0, 0, 0], ["K", "9e", 0.5, 0, 0], ["Pb", "3b", 0, 0, 0.5], ["Pu", "9d", 0.5, 0, 0.5], ["O", "18f", 0.0163, 0.2583, 0.0158], ["O", "18f", 0.0762, 0.1849, 0.6901]], "relaxed_in": "r²SCAN+U (U = 1 eV on Pu)", "starting_structure": "a calculated one from the Alexandria database"}, "values": {"mean_charges_e": {"K": 0.86, "Pb": 1.53, "Pu": 2.68, "O": -1.08}, "charges_of_unlike_sites_e": {"O1": -1.13, "O2": -1.04}, "mean_basin_volumes_Å3": {"K": 18.7, "Pb": 19.8, "Pu": 14.0, "O": 15.3}}, "ground_state": {"method": "r²SCAN+U", "program": "our DFT code", "energy_above_hull_meV_per_atom": 39, "magnetic_order": "antiferromagnetic"}, "notes_on_the_results": {"notes": ["The remaining notes are on the crystal's structure and ground state.", "The crystal's relaxation began in space group Im-3m with 20 atoms in the primitive cell, and didn't keep that symmetry.", "The ground state's moments on plutonium are the spins alone, without the orbital moments that spin–orbit coupling brings. The real moments on plutonium, and their order, may be quite different, or they may vanish.", "The ground state's band edges weren't searched for again with spin–orbit coupling, so its gap with that may be too wide."]}, "run_times": {"this_property": ["Our DFT code, r²SCAN+U single point with Bader charges (40 atoms, 80 k-points, spin-polarised): 4.5 min on 16 vCPUs (AMD EPYC)."]}}